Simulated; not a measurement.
{"material": "amorphous As₃₈S₆₂", "family": "infrared chalcogenide glasses", "design": {"base": "As", "second": "S", "second_percent": 62, "third": null, "third_percent": 0, "fourth": null, "fourth_percent": 0}, "nominal_atomic_percent": {"As": 38.0, "S": 62.0}, "method": "One cell of this glass, which learned potentials quenched from the melt and DFT then relaxed. One cell's values scatter about the glass's. The melts were cooled under a load, which was chosen to bring six trial glasses near their measured densities. So fast a quench leaves more disorder than a real glass has, and the composition may really crystallise or unmix. VASP then calculated the cells in r²SCAN+rVV10 at one k-point, without spin. A learned potential proposes how the ions follow a strain or a field, and directions in which it slides are pinned. That can leave one cell's modulus a fifth too high. The moduli are Voigt's averages, an upper bound. Neighbours are counted within 0.4 Å of the sum of their covalent radii but not across four-membered rings, and their means are over the atoms. The mean bond length averages each kind of bond's median. The formation energy is from the elements' crystals and molecules, with no correction. The electrons' responses are plain r²SCAN's. The spectrum is of independent electrons on a finer mesh, with the empty bands raised by HSE06's shift. Tauc's line is fitted where α is 100,000 to 400,000 per cm. The index is at 1550 nm, from that spectrum alone. The index leaves out the defects' absorption, below the Tauc gap or under 0.25 eV in r²SCAN. A nearly gapless cell's index can be a fifth from the others'.", "check_against_measurements": {"summary": "Against measurements on chalcogenide films and glasses, this method's mean error, and its root-mean-square error in a change, were: density 3% low and 4% (32 cases, and 1 with no value); Young's modulus 14% low and 20% (32 cases); index 7% high and 11% (18 cases); dielectric constant κ 4% high and 24% (8 cases, and 2 with no value); Tauc gap 22% low and 29% (27 cases). Over amorphous materials of all sorts, they were 1% high and 2% for 50 bond lengths, and 1% high and 13% for 53 coordination numbers. Between like materials the Tauc gap did no better than predicting no change. There were too few cases to judge dielectric constant κ. No formation energy or thermal conductivity was compared.", "properties": {"density": {"bar": "met", "least_change_taken_as_resolved": "10%"}, "Young's modulus": {"bar": "missed, with an error in a change of 20%, against a bar of 13% and 44% for predicting no change", "least_change_taken_as_resolved": "22%"}, "refractive index": {"bar": "missed, with an error in a change of 11%, against a bar of 3.5% and 22% for predicting no change", "least_change_taken_as_resolved": "13%"}, "mean bond length": {"bar": "missed, with an error in a change of 2.7% among films, against a bar of 2% and 22% for predicting no change", "least_change_taken_as_resolved": "4%"}, "mean coordination number": {"bar": "missed, with an error in a change of 13% (15% among films), against a bar of 10% and 69% for predicting no change", "least_change_taken_as_resolved": "17%"}}, "failed": {"Tauc gap, between like materials": "an error in a change of 29%, against a bar of 9% and 24% for predicting no change"}}, "atoms_in_the_cell": {"As": 38, "S": 62}, "density_g_per_cm3": 2.999, "youngs_modulus_gpa": 12.238, "mean_coordination": 2.38, "mean_bond_length_angstrom": 2.275, "formation_energy_ev_per_atom": -0.055, "bulk_modulus_gpa": 11.505, "shear_modulus_gpa": 4.626, "failures": [], "structure_from_the_learned_potential": {"cubic_cell_side_angstrom": 13.925, "positions_angstrom": {"As": [[4.856, 6.697, 11.518], [5.084, 10.147, 2.472], [6.249, 5.982, 4.995], [4.196, 9.721, 11.886], [3.974, 13.013, 10.233], [5.298, 1.163, 2.605], [11.924, 1.143, 2.549], [2.958, 5.475, 1.248], [0.363, 0.668, 5.196], [10.517, 2.796, 13.459], [12.021, 13.836, 8.933], [8.903, 7.331, 6.515], [2.855, 4.616, 5.089], [6.384, 3.931, 1.347], [4.75, 2.343, 10.841], [9.342, 5.583, 9.47], [2.221, 4.531, 11.86], [10.851, 9.753, 8.241], [5.194, 12.454, 13.557], [7.922, 7.502, 2.33], [6.471, 0.632, 8.376], [11.08, 6.856, 3.7], [10.271, 11.274, 13.632], [11.617, 3.641, 10.279], [13.533, 5.893, 6.057], [2.069, 13.447, 2.749], [0.13, 11.332, 0.58], [1.182, 13.462, 8.214], [8.767, 6.311, 0.269], [11.115, 11.1, 5.342], [2.368, 2.143, 0.331], [7.126, 12.485, 4.634], [2.011, 8.243, 7.125], [2.757, 10.63, 5.17], [12.592, 9.423, 12.835], [1.123, 7.671, 10.746], [9.564, 13.836, 11.822], [9.636, 1.815, 6.777]], "S": [[13.691, 9.099, 0.874], [11.871, 6.289, 1.628], [1.806, 3.661, 1.914], [11.479, 1.092, 12.261], [9.381, 3.342, 9.926], [11.973, 12.217, 0.891], [7.081, 6.095, 11.513], [8.959, 13.164, 13.907], [5.508, 3.862, 9.337], [4.645, 4.55, 13.895], [6.827, 7.992, 5.838], [3.34, 1.183, 9.5], [0.85, 9.497, 5.627], [6.553, 1.011, 10.62], [12.009, 2.987, 1.244], [1.006, 2.706, 12.495], [5.928, 2.748, 7.652], [9.83, 1.539, 3.423], [6.076, 11.013, 12.057], [10.614, 7.614, 0.696], [10.606, 11.86, 11.438], [8.372, 5.321, 7.422], [8.581, 11.693, 3.003], [3.325, 9.174, 3.475], [5.875, 6.615, 2.761], [0.217, 3.858, 6.928], [4.916, 8.486, 10.109], [0.919, 5.428, 10.22], [2.11, 11.912, 9.582], [3.798, 11.022, 0.766], [1.138, 5.93, 4.372], [8.949, 8.523, 8.457], [4.718, 8.028, 13.31], [1.624, 6.056, 13.432], [4.213, 6.254, 5.899], [8.716, 0.372, 8.259], [2.166, 4.345, 7.252], [5.098, 12.073, 3.676], [0.174, 11.001, 12.247], [6.546, 1.709, 0.762], [2.498, 1.016, 4.41], [11.586, 5.552, 9.023], [9.042, 5.86, 3.468], [0.026, 0.809, 9.695], [9.95, 11.602, 7.224], [8.126, 7.594, 12.436], [11.664, 9.068, 6.226], [11.737, 1.718, 7.56], [13.211, 12.3, 7.709], [3.392, 13.292, 12.444], [0.195, 12.731, 3.858], [12.902, 7.679, 11.505], [11.732, 5.072, 4.925], [6.788, 0.767, 4.293], [9.897, 0.267, 5.042], [13.148, 2.254, 4.104], [11.455, 4.569, 12.406], [0.875, 0.638, 1.126], [5.342, 3.342, 3.256], [9.429, 10.161, 4.069], [0.51, 8.701, 8.803], [3.715, 9.785, 7.043]]}}, "structure_relaxed_by_dft": {"cubic_cell_side_angstrom": 13.885, "positions_angstrom": {"As": [[4.887, 6.602, 11.459], [5.098, 10.058, 2.507], [6.261, 5.951, 4.99], [4.235, 9.657, 11.838], [3.962, 13.057, 10.313], [5.266, 1.219, 2.482], [11.85, 1.126, 2.564], [2.915, 5.44, 1.242], [0.439, 0.636, 5.15], [10.528, 2.771, 13.364], [11.979, 13.706, 8.878], [8.91, 7.3, 6.554], [2.873, 4.566, 5.118], [6.355, 4.001, 1.292], [4.73, 2.471, 10.781], [9.359, 5.624, 9.497], [2.136, 4.536, 11.848], [10.861, 9.747, 8.225], [5.226, 12.33, 13.596], [7.912, 7.468, 2.34], [6.41, 0.723, 8.259], [11.053, 6.778, 3.701], [10.254, 11.222, 13.618], [11.632, 3.668, 10.26], [13.506, 5.869, 6.041], [2.026, 13.363, 2.631], [0.178, 11.243, 0.713], [1.22, 13.382, 8.202], [8.804, 6.325, 0.282], [11.059, 11.126, 5.301], [2.302, 2.126, 0.304], [7.026, 12.468, 4.563], [2.004, 8.21, 7.147], [2.712, 10.544, 5.119], [12.6, 9.475, 12.836], [1.043, 7.65, 10.735], [9.612, 13.767, 11.756], [9.602, 1.818, 6.716]], "S": [[13.658, 9.037, 0.941], [11.907, 6.236, 1.64], [1.743, 3.637, 1.895], [11.537, 1.077, 12.174], [9.382, 3.377, 9.968], [11.955, 12.166, 0.905], [7.118, 6.009, 11.514], [8.978, 13.145, 13.846], [5.441, 3.939, 9.182], [4.554, 4.513, 13.793], [6.845, 7.972, 5.801], [3.25, 1.239, 9.591], [0.814, 9.416, 5.63], [6.516, 1.129, 10.496], [11.956, 2.961, 1.241], [0.906, 2.715, 12.463], [5.713, 2.8, 7.517], [9.75, 1.54, 3.412], [6.111, 10.983, 12.018], [10.67, 7.608, 0.775], [10.65, 11.773, 11.419], [8.309, 5.323, 7.485], [8.535, 11.72, 2.964], [3.341, 9.037, 3.478], [5.86, 6.549, 2.74], [0.218, 3.848, 6.967], [4.871, 8.397, 10.043], [0.836, 5.42, 10.187], [2.147, 11.88, 9.637], [3.832, 10.81, 0.734], [1.145, 5.829, 4.332], [8.942, 8.519, 8.473], [4.746, 7.949, 13.246], [1.555, 6.071, 13.414], [4.221, 6.232, 5.894], [8.671, 0.458, 8.234], [2.145, 4.353, 7.283], [5.007, 12.049, 3.59], [0.35, 10.971, 12.346], [6.624, 1.749, 0.743], [2.539, 0.976, 4.268], [11.59, 5.569, 8.981], [9.03, 5.763, 3.383], [0.02, 0.765, 9.642], [10.007, 11.654, 7.259], [8.183, 7.541, 12.351], [11.564, 9.073, 6.181], [11.687, 1.678, 7.554], [13.216, 12.214, 7.658], [3.414, 13.251, 12.531], [0.181, 12.679, 3.805], [12.756, 7.766, 11.436], [11.675, 5.028, 4.983], [6.684, 0.797, 4.238], [9.78, 0.257, 5.01], [13.074, 2.208, 4.136], [11.496, 4.588, 12.405], [0.78, 0.636, 1.068], [5.289, 3.399, 3.174], [9.309, 10.213, 4.106], [0.501, 8.722, 8.8], [3.68, 9.781, 7.029]]}}, "run_times": ["melt and quench on a learned NEP in LAMMPS, and an anneal on PET-MAD-S 1.6, 6 runs (100 atoms): 1,038 to 1,188 s each on 4 vCPUs (AMD EPYC).", "r²SCAN+rVV10 relaxation in VASP, 6 runs (100 atoms): 292 to 2,108 s each on 16 vCPUs (AMD EPYC, Intel Xeon).", "r²SCAN response to a field in VASP, 3 runs (100 atoms): 864 to 2,377 s each on 16 vCPUs (AMD EPYC, Intel Xeon).", "r²SCAN+rVV10 force constants in VASP, with no result: 336 s on 16 vCPUs (AMD EPYC).", "r²SCAN+rVV10 elastic constants in VASP, with no result, 2 runs: 242 to 657 s each on 16 vCPUs (AMD EPYC).", "HSE06 levels in VASP, 4 runs (100 atoms): 161 to 444 s each on 16 vCPUs (AMD EPYC, Intel Xeon).", "r²SCAN optical spectrum in VASP, 4 runs (100 atoms): 375 to 690 s each on 16 vCPUs (Intel Xeon).", "r²SCAN+rVV10 force constants in VASP, 2 runs (100 atoms): 428 to 541 s each on 16 vCPUs (AMD EPYC, Intel Xeon).", "r²SCAN+rVV10 elastic constants in VASP, 4 runs (100 atoms): 637 to 1,098 s each on 16 vCPUs (AMD EPYC, Intel Xeon).", "r²SCAN response to a field in VASP, with no result: 77 s on 16 vCPUs (Intel Xeon)."]}